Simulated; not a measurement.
{"formula": "Tl4Cu3F10", "space_group": "I4/mmm", "property": "magnetic ordering temperature, exchange couplings and magnons", "method": {"name": "r²SCAN+U (U = 3 eV on Cu) fit to collinear orders' energies, with a classical Monte Carlo", "program": "The DFT code and UppASD 6.0.2", "known_error": "Our tests had too few crystals with such spins to give its error."}, "notes": ["These values belong to the calculated collinear order, which may well not be the real one, and another order would have others.", "The couplings are from the energies of collinear orders, with the relaxed crystal held. 18 runs were made, in cells of up to 34 atoms. The k-meshes have 48 to 81 points.", "The Curie–Weiss temperature is much rougher than an ordering temperature, and can have the wrong sign where couplings compete.", "With the same couplings, quantum spins S would have mean-field and Curie–Weiss temperatures (S + 1)/S times as large as these classical ones.", "With a U the couplings and magnons may still be too strong. Classical spins order too low, which can hide that in the temperature.", "An element's sites are numbered as they come in the structure.", "The values leave out spin–orbit coupling.", "The remaining notes are on the crystal's structure and ground state.", "In our tests on five chlorides and bromides, the gap in r²SCAN with a U was up to 1.5 eV too narrow. We have tested no fluoride, whose gap may be several eV too narrow.", "r²SCAN+U can choose the wrong magnetic order, or give one to a crystal that really has none.", "Where Cu is beyond divalent, the gap and the moments can be false: r²SCAN with a U gave both to LaCuO₃, whose films are paramagnetic metals (Wang et al., arXiv:2504.07369, 2025)."], "caution": "Some of these results are doubtful; see the notes after them.", "values": {"neel_temperature_K": null}, "structure": {"cell": {"a": 4.122, "c": 30.231}, "sites": [["Tl", "4e", 0, 0, 0.2982], ["Tl", "4e", 0, 0, 0.4285], ["Cu", "2a", 0, 0, 0], ["Cu", "4e", 0, 0, 0.136], ["F", "4c", 0, 0.5, 0], ["F", "4e", 0, 0, 0.0718], ["F", "4e", 0, 0, 0.1985], ["F", "8g", 0, 0.5, 0.137]], "relaxed_in": "r²SCAN+U (U = 3 eV on Cu)", "starting_structure": "a calculated one from the Alexandria database"}, "ground_state": {"method": "r²SCAN+U", "program": "dft", "energy_above_hull_meV_per_atom": 31, "magnetic_order": "antiferromagnetic", "kind_of_order_is_decided_in_this_method": false}, "notes_on_the_results": {"notes": ["The fit is too poor for any of the figures below to be given as a value. Such a misfit comes from couplings of more than two spins, from orbitals that are filled differently in different orders, or from longer couplings than could be fitted.", "They are fitted to E = −Σ J e·e over pairs of unit vectors, so a positive J favours parallel spins. There are 8 couplings, out to 7.5 Å, which take in those of longer bonds. Of the couplings, 4 are too small to tell from none, and taken as none. The fit misses the energies by 0.88 meV per spin, where those energies span 14 meV per spin. The spins are Cu1 1.0 and Cu2 1.0 μB, by the orders' net moments.", "The chief couplings in meV, each with the first atom's number of such neighbours and how their spins lie: Cu1–Cu2 +1.14 (2 at 4.11 Å, parallel); Cu1–Cu1 −6.63 (4 at 4.12 Å, opposed), −1.63 (4 at 5.83 Å, parallel); Cu2–Cu2 −0.98 (4 at 4.12 Å, opposed).", "All of one atom's couplings add up to: Cu1 +22.2, Cu2 +5.05 meV. In such a sum each counts as positive where it favours this order. In the model, parallel spins lie 11 meV per spin above this order, with the structure held.", "In the model this order is stable against every small turn, so no spiral, canting or other order lies lower.", "In a classical Monte Carlo (UppASD) it orders at 25 K, against 78 K in mean field. In one direction its order has next to no stiffness, since its layers or chains are hardly coupled or since couplings cancel, and a lone layer or chain of such spins never quite orders. So the Monte Carlo's figure is only an estimate: the temperature at which the order spreads across the finite sample that was simulated, or across one of its layers. Whether and where the real crystal orders would depend on its anisotropy and on quantum fluctuations, which are left out. The Curie–Weiss temperature is −44 K for these classical spins.", "Magnons, by UppASD's linear spin-wave theory without anisotropy: their band is 47 meV wide, and long waves travel at 5.7 km/s in the fastest direction. The long waves' speed in the slowest direction couldn't be settled.", "The remaining notes are on the crystal's structure and ground state.", "Another structure of this formula, one from Alexandria in space group I4/mmm too, with much the same sites, lies 7 meV per atom below the crystal.", "The magnetic order is undecided, since a last start reached a state below the one that is given, and no other orders were tried there.", "Relaxed from bonds that are long and short in turn from ion to ion, which the starting structure's symmetry forbids, the crystal reaches a state with parallel spins that lies 155 meV per Cu below the state that is given, with a gap of about 2.0 eV. That shifts atoms by up to 0.22 Å, and the gain includes any tilts or other moves that come with it. So it would distort, and the values are the undistorted crystal's."]}, "run_times": {"this_property": ["r²SCAN+U single point, 15 runs (34 atoms, spin-polarised): from 11 s to 1.8 min (both of those: 49 k-points) on 16 vCPUs, summing to 9.6 min.", "r²SCAN+U single point, 3 runs (17 atoms, 81 k-points, spin-polarised): 34 to 60 s each on 4 vCPUs (Intel Xeon), summing to 2.1 min.", "UppASD, classical Heisenberg Monte Carlo temperature scan with the model's ground state and spin waves (6 spins and 20 couplings per cell, supercells of some thousands of spins): 46 s on 16 vCPUs (AMD EPYC).", "Together these used 2.9 vCPU-hours."]}}